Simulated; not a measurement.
{"formula": "CoAl6Ge2", "space_group": "P-62m", "property": "optical response and colour of a metal", "method": {"name": "r²SCAN", "program": "dft", "known_error": "In our tests on 21 metals, its reflectance near 633 nm missed the measured one by 4 percentage points in the median, but by 19 to 28 in copper, TiN and AuAl₂, and in an earlier test by 38 in VN."}, "notes": ["The spectrum is that of independent particles, without local fields or spin–orbit coupling. The free electrons' damping isn't calculated, but taken as 0.1 eV. The transitions between bands are smeared by 0.1 eV, and their lifetimes, which would smooth peaks and dips, are left out.", "A reflectance is a flat surface's at normal incidence, and the colour is that of its mirror reflection in daylight. They and ε are means over polarisations. The film is free-standing and has that mean ε, and the sunlight is AM1.5G. The sphere is far smaller than the wavelength, and a value for a range is a mean over photon energy.", "The lowest plasmon is taken as the first energy at which ε₁ rises through zero with an ε₂ under 2, or under 5 if that zero is sharp. The strongest peak of energy loss can lie far higher. Over 8 eV ε₁ often grazes zero, so the plasmon can be many eV wide, and another zero could have counted. Its energy hasn't been tested against measurement.", "The remaining notes are on the crystal's structure and ground state.", "r²SCAN puts the magnetic metals Cr, Fe and Co too low in energy beside many of their compounds, so one that has been made can seem unstable, most of all where that element is among its competing phases."], "values": {"unscreened_plasma_energy_of_free_electrons_eV": 4.95, "least_unscreened_plasma_energy_over_polarisations_eV": 3.79, "polarisation_of_plasmon_and_onset": "along c", "lowest_plasmon_eV": 17.18, "interband_onset_eV": null, "reflectance_percent": {"450 nm": 64, "550 nm": 63, "633 nm": 63, "650 nm": 63}, "permittivity_at_633_nm": {"ε1": 12, "ε2": 41}, "interband_ε2": {"0.5 eV": 19, "0.75 eV": 42, "1 eV": 40, "1.25 eV": 22, "1.5 eV": 27, "2 eV": 40, "3 eV": 40, "5 eV": 6.8}, "colour_CIELAB": {"L*": 83, "a*": 0, "b*": -1, "C*": 1}, "sunlight_absorbed_by_an_opaque_piece_percent": 37, "daylight_through_a_10_nm_film_percent": 9, "width_of_hyperbolic_range_eV": 0.0, "absorption_of_a_small_sphere_in_water_um2_per_um3": {"400 to 700 nm": 6.4, "700 to 1350 nm": 3.1}, "mean_interband_ε2_from_800_to_2500_nm": 31}, "structure": {"cell": {"a": 6.615, "c": 3.74}, "sites": [["Co", "1a", 0, 0, 0], ["Al", "3f", 0.3665, 0, 0], ["Al", "3g", 0.7607, 0, 0.5], ["Ge", "2d", "1/3", "2/3", 0.5]], "relaxed_in": "r²SCAN", "starting_structure": "a calculated one from the Alexandria database"}, "ground_state": {"method": "r²SCAN", "program": "dft", "energy_above_hull_meV_per_atom": 65, "magnetic_order": "none"}, "notes_on_the_results": {"notes": ["The free electrons' plasma energy is 4.95 eV (3.8 across c and 6.7 along c). The plasmon is given for light polarised along c, where the crystal conducts best. That polarisation's ε₁ first rises through zero at 1.27 eV, but with an ε₂ of 28 that is too damped to count as a plasmon. The lowest zero that is sharp, or has little loss, is the plasmon at 17.18 eV.", "Up to 8 eV, the mean ε₂ of the transitions between bands has local peaks of 43 at 0.8 eV and 44 at 1.8 eV. For light polarised along c, the ε₂ of the transitions between bands is already over 1 at 0.3 eV, the lowest energy that is looked at, so no onset is given. A clear window, in which it stays under 1 just above the plasmon, is looked for only where the plasmon lies under 5 eV.", "At 633 nm, by axis, ε is 21 + 45i across c and −5.4 + 33i along c. Depending on the polarisation, it reflects 62% across c and 64% along c, a contrast of 2 points.", "Between 0.5 and 5 eV, a small sphere of it in water absorbs with its most prominent peak at 1.20 eV, where its cross-section for each volume is 4.2 μm² per μm³ and ε is −4.5 + 29i for the polarisation that absorbs most. By 5 eV that cross-section has risen further, to 38. The sphere's plasmon needs ε₁ near −3.5 and a small ε₂.", "From 0.45 eV to 1.27 eV, ε₁ is negative for one polarisation and positive for another, and that is the widest of several such stretches. But to count as hyperbolic it has to be larger in size than ε₂ in both, and no such range is 0.05 eV wide. Within that stretch it comes nearest at 0.60 eV, where ε is 29 + 44i across c and −71 + 35i along c."]}, "run_times": {"this_property": ["r²SCAN single point with independent-particle optics (9 atoms, 588 k-points, 49 empty bands): 18 min on 4 vCPUs (AMD EPYC)."]}}